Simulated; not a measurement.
{"formula": "VMoAs2", "space_group": "Pmc2_1", "property": "surface energy and work function", "of": {"face": "(0 1 1)", "terminations": ["As, with As at 0.58 Å and VMo at 0.78 Å beneath it as cut", "As, with As at 0.64 Å and VMo at 0.82 Å beneath it as cut"]}, "method": {"name": "r²SCAN on a slab", "program": "dft", "known_error": "In our r²SCAN tests on four faces of Fe and Ni, work functions were 0.25 to 1.0 eV too low, and Fe's mean surface energy matched measurement; other magnets' are untested."}, "notes": ["The surface stress is rough: in our test on one face of a metal, it went from 0.8 to 1.9 N/m with the mesh and the thickness.", "The moments are sizes, for each element's outermost atoms, however deep those lie. Each is within a sphere whose radius is about 0.4 of its atom's shortest bond, so a change in that bond at the face changes the value by that alone.", "The cut breaks 10.2 Mo–As (2.60 to 2.69 Å), 10.2 V–As (2.57 to 2.65 Å), 3.4 Mo–Mo (3.06 Å) and 3.4 V–V (3.06 Å) bonds per nm², for the two new faces together.", "The slab's two sides differ, so its energy and stress are their means, and any pair of numbers is in the order of the terminations.", "The slab is bare and stoichiometric. A learned potential (PET-OMat) chose its cut and starting positions, from which r²SCAN relaxed it, with its middle held. A reconstruction may have been missed, and no other thickness was tried.", "The remaining notes are on the crystal's structure and ground state.", "r²SCAN can give a metal moments that are too large, or that the real one lacks, and can choose the wrong order."], "caution": "Some of these results are doubtful; see the notes after them.", "values": {"mean_surface_energy_J_per_m2": 1.3, "work_function_eV": [4.78, 4.81], "mean_tensile_surface_stress_averaged_over_directions_N_per_m": 2.9, "outer_atoms_move_out_from_slab_middle_A": [{"As": 0.0}, {"As": 0.01}], "moment_within_spheres_of_topmost_atoms_μB": [{"V": 1.46}, {"V": 0.84}], "their_moment_within_spheres_in_the_crystal_μB": [{"V": 1.31}, {"V": 1.31}]}, "structure": {"cell": {"a": 3.389, "b": 6.376, "c": 5.915}, "sites": [["V", "2a", 0, 0.0602, 0], ["Mo", "2b", 0.5, 0.4389, 0.0154], ["As", "2a", 0, 0.3171, 0.3104], ["As", "2b", 0.5, 0.1766, 0.7022]], "relaxed_in": "r²SCAN", "starting_structure": "a calculated one from the Materials Project", "slab": {"atoms": 48, "thickness_A": 13.0, "surface_cell": {"a": 6.78, "b": 8.7, "gamma": 90.0}}}, "ground_state": {"method": "r²SCAN", "program": "dft", "energy_above_hull_meV_per_atom": 36, "magnetic_order": "antiferromagnetic"}, "notes_on_the_results": {"notes": ["The final run leaves forces of up to 0.35 eV/Å, so the slab isn't fully relaxed.", "The slab was started in the crystal's magnetic order, and no other was tried, but the spins of some V atoms near a face turned over."]}, "run_times": {"this_property": ["The learned potential PET-OMat, first guess at the structure, which DFT may not use (16 atoms): 14 s on 4 vCPUs (AMD EPYC).", "The learned potential PET-OMat, screening and relaxations of candidate slabs, 3 runs (at most 96 atoms): from 80 s (1 face) to 2.6 min (14 faces) on 16 vCPUs (Intel Xeon), summing to 5.4 min.", "r²SCAN relaxation in a fixed cell, 3 runs (spin-polarised, cell with vacuum): from 3.0 min (32 atoms, 36 k-points, 8 steps) to 9.0 min (48 atoms, 30 k-points, 7 steps) on 16 vCPUs (AMD EPYC), summing to 17 min.", "r²SCAN single point, 6 runs (spin-polarised): from 72 s (16 atoms, 792 k-points) to 7.5 min (48 atoms, 56 k-points, cell with vacuum) on 16 vCPUs (AMD EPYC), summing to 16 min.", "Together these used 10 vCPU-hours.", "These runs were for 3 cuts of its faces together."]}}